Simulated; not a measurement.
{"material": "amorphous Zn₇₅Hf₂₅ oxide", "family": "amorphous oxide semiconductors", "design": {"base": "Zn", "second": "Hf", "second_percent": 25, "third": null, "third_percent": 0, "fourth": null, "fourth_percent": 0}, "nominal_atomic_percent": {"Hf": 11.11, "O": 55.56, "Zn": 33.33}, "method": "One cell of this glass, which learned potentials quenched from the melt and DFT then relaxed. One cell's values scatter about the glass's. Springs kept the hot anions from pairing. So fast a quench leaves more disorder than a real glass has, and the composition may really crystallise or unmix. VASP then calculated the cells in r²SCAN+rVV10 at one k-point, without spin. A cell counts as relaxed if no force is over 0.15 eV/Å. A learned potential proposes how the ions follow a strain or a field, and directions in which it slides are pinned. That can leave one cell's modulus a fifth too high. The moduli are Voigt's averages, an upper bound. Neighbours are counted within 1.32 times the cation's usual distance to its three nearest anions, and their means are over the cations. The mean bond length averages each kind of bond's median. The formation energy is from the elements' crystals and molecules, whose runs had their own cutoff and k-meshes, with no correction. The electrons' responses are plain r²SCAN's. ε∞ is from our DFT code, by perturbation theory on a 3×3×3 mesh, with the cells as VASP had relaxed them. The ions' part of κ is VASP's, with Born charges from a finite field at one k-point. The spectrum is VASP's, of independent electrons on a 3×3×3 mesh, with the empty bands raised by HSE06's shift. Tauc's line is fitted where α is 30,000 to 200,000 per cm, and no gap is given where it ends well below the cells' lowest transitions. The index is at 633 nm, from our DFT code's ε∞, with that spectrum's dispersion.", "check_against_measurements": {"summary": "Against measurements on dense films and bulk glasses of oxides and oxynitrides, this method's mean error, and its root-mean-square error in a change, were: density 1% low and 5% (45 cases); Young's modulus 18% low and 21% (29 cases); index 1% high and 3% (34 cases); dielectric constant κ 3% low and 37% (76 cases); Tauc gap 13% low and 23% (31 cases, and 1 with no value). Over amorphous materials of all sorts, they were 1% high and 2% for 50 bond lengths, and 1% high and 13% for 53 coordination numbers. No formation energy or thermal conductivity was compared. Those cases had ε∞ from VASP's finite field at one k-point, so the index and κ with our DFT code's ε∞ haven't been compared with measurements.", "properties": {"density": {"bar": "met", "least_change_taken_as_resolved": "12%"}, "Young's modulus": {"bar": "missed, with an error in a change of 21% (23% among films), against a bar of 11% and 64% for predicting no change", "least_change_taken_as_resolved": "26%"}, "refractive index": {"bar": "missed, with an error in a change of 4.1% among films, against a bar of 3.5% and 19% for predicting no change", "least_change_taken_as_resolved": "7%"}, "dielectric constant κ": {"bar": "missed, with an error in a change of 37% (45% among films), against a bar of 15% and 90% for predicting no change", "least_change_taken_as_resolved": "57%"}, "mean bond length": {"bar": "missed, with an error in a change of 2.7% among films, against a bar of 2% and 22% for predicting no change", "least_change_taken_as_resolved": "4%"}, "mean coordination number": {"bar": "missed, with an error in a change of 13% (15% among films), against a bar of 10% and 69% for predicting no change", "least_change_taken_as_resolved": "17%"}}}, "atoms_in_the_cell": {"Hf": 11, "O": 55, "Zn": 33}, "density_g_per_cm3": 6.83, "youngs_modulus_gpa": 106.843, "mean_coordination": 4.682, "mean_bond_length_angstrom": 2.019, "formation_energy_ev_per_atom": -2.244, "static_dielectric_constant": 15.154, "refractive_index": 2.056, "bulk_modulus_gpa": 97.212, "shear_modulus_gpa": 40.568, "electronic_dielectric_constant": 4.079, "hse06_gap_between_levels_at_gamma_ev": 3.379, "failures": [], "structure_from_the_learned_potential": {"cubic_cell_side_angstrom": 10.746, "positions_angstrom": {"Hf": [[7.387, 6.526, 8.164], [8.85, 10.319, 0.279], [6.841, 2.227, 0.253], [6.272, 9.927, 6.876], [1.261, 1.34, 9.131], [4.379, 7.206, 9.255], [6.393, 7.426, 1.343], [6.592, 10.334, 2.986], [0.898, 3.049, 1.177], [8.559, 5.151, 2.441], [0.645, 10.664, 3.072]], "O": [[5.049, 3.277, 3.353], [5.402, 6.179, 7.818], [2.13, 7.131, 2.058], [7.316, 3.999, 1.162], [6.924, 6.223, 3.112], [8.19, 3.573, 3.813], [6.416, 6.64, 10.068], [7.699, 5.167, 6.713], [7.404, 0.586, 9.914], [4.873, 5.901, 1.529], [0.078, 3.853, 5.296], [10.164, 9.506, 1.648], [4.645, 0.533, 6.645], [8.838, 8.869, 9.712], [8.105, 3.04, 9.463], [2.215, 9.88, 1.875], [2.768, 3.246, 5.56], [2.32, 1.728, 0.404], [4.815, 6.222, 4.907], [1.89, 6.714, 5.264], [0.677, 1.585, 7.269], [2.255, 4.045, 2.218], [8.392, 6.856, 1.221], [9.885, 6.29, 3.514], [3.045, 7.838, 7.937], [2.67, 9.463, 5.767], [0.068, 8.249, 7.431], [10.147, 0.933, 4.429], [5.364, 8.509, 2.797], [8.204, 10.703, 7.238], [5.082, 0.939, 0.449], [5.332, 8.834, 5.596], [9.17, 5.9, 9.083], [7.76, 1.021, 1.851], [0.627, 3.336, 9.892], [0.68, 7.474, 10.155], [10.067, 4.363, 1.246], [0.299, 8.924, 4.045], [7.747, 8.961, 3.89], [5.759, 3.199, 6.454], [1.032, 4.933, 7.676], [4.717, 0.326, 3.215], [3.305, 5.646, 9.997], [4.582, 8.345, 0.221], [10.629, 1.547, 1.946], [10.196, 0.647, 9.818], [2.135, 1.16, 3.827], [7.082, 9.39, 1.07], [7.558, 8.16, 7.155], [2.245, 10.377, 8.999], [7.029, 0.747, 4.714], [2.968, 2.559, 8.528], [5.481, 3.311, 9.921], [5.347, 9.296, 8.538], [8.835, 2.608, 6.879]], "Zn": [[3.195, 2.962, 3.661], [1.063, 8.449, 1.025], [8.803, 1.336, 8.557], [3.614, 8.456, 2.037], [2.294, 4.37, 9.005], [5.685, 10.012, 10.334], [9.03, 1.982, 3.071], [5.78, 4.886, 0.149], [0.132, 6.476, 8.235], [9.168, 9.129, 7.808], [9.473, 4.23, 10.118], [0.999, 8.491, 5.77], [7.21, 3.382, 7.723], [10.625, 3.392, 7.281], [2.957, 5.592, 1.212], [3.723, 10.698, 4.782], [1.72, 4.887, 5.747], [5.502, 5.071, 6.204], [5.238, 5.145, 3.308], [6.262, 2.499, 4.567], [8.939, 4.251, 5.469], [9.348, 8.172, 3.326], [3.447, 9.932, 7.547], [3.983, 2.393, 6.836], [8.746, 0.981, 5.691], [3.968, 2.175, 10.118], [6.292, 7.609, 4.435], [9.532, 7.262, 10.552], [3.506, 0.632, 1.698], [1.446, 8.66, 8.842], [1.0, 2.043, 5.307], [1.006, 6.7, 3.557], [3.638, 7.604, 5.788]]}}, "structure_relaxed_by_dft": {"cubic_cell_side_angstrom": 10.673, "positions_angstrom": {"Hf": [[7.396, 6.567, 8.1], [8.757, 10.226, 0.238], [6.748, 2.227, 0.28], [6.251, 9.919, 6.731], [1.248, 1.316, 9.044], [4.383, 7.196, 9.181], [6.362, 7.388, 1.385], [6.515, 10.274, 2.99], [0.881, 3.014, 1.193], [8.449, 5.034, 2.442], [0.591, 10.535, 3.013]], "O": [[5.076, 3.225, 3.302], [5.438, 6.107, 7.806], [2.044, 7.033, 2.054], [7.225, 4.019, 1.166], [6.867, 6.163, 3.128], [8.138, 3.528, 3.858], [6.434, 6.66, 10.038], [7.78, 5.22, 6.646], [7.331, 0.612, 9.85], [4.832, 5.894, 1.526], [0.157, 3.798, 5.183], [10.102, 9.443, 1.56], [4.624, 0.551, 6.62], [8.691, 8.743, 9.614], [8.004, 3.07, 9.434], [2.194, 9.767, 1.881], [2.827, 3.211, 5.495], [2.257, 1.679, 0.406], [4.745, 6.18, 4.888], [1.864, 6.676, 5.237], [0.727, 1.529, 7.165], [2.259, 4.0, 2.209], [8.445, 6.917, 1.403], [9.719, 6.066, 3.772], [3.038, 7.772, 7.848], [2.55, 9.485, 5.754], [0.063, 8.196, 7.369], [10.079, 0.836, 4.405], [5.301, 8.456, 2.794], [8.149, 10.641, 7.21], [5.033, 0.918, 0.474], [5.203, 8.802, 5.53], [9.127, 5.869, 9.049], [7.68, 1.03, 1.873], [0.617, 3.298, 9.832], [0.685, 7.395, 10.048], [10.007, 4.376, 1.254], [0.231, 8.736, 3.921], [7.662, 8.879, 3.866], [5.78, 3.205, 6.435], [1.036, 4.884, 7.586], [4.668, 0.36, 3.211], [3.304, 5.626, 9.917], [4.524, 8.294, 0.231], [10.504, 1.501, 1.906], [10.115, 0.613, 9.719], [2.091, 1.155, 3.708], [7.015, 9.339, 1.073], [7.506, 8.122, 6.956], [2.28, 10.299, 9.001], [6.926, 0.681, 4.792], [2.934, 2.547, 8.467], [5.377, 3.291, 9.899], [5.351, 9.214, 8.437], [8.842, 2.561, 6.889]], "Zn": [[3.23, 2.878, 3.599], [1.069, 8.376, 0.975], [8.713, 1.364, 8.516], [3.557, 8.327, 2.059], [2.274, 4.349, 8.953], [5.622, 9.941, 10.239], [8.979, 1.952, 3.095], [5.708, 4.909, 0.082], [0.151, 6.421, 8.173], [9.105, 9.081, 7.721], [9.442, 4.187, 10.031], [0.926, 8.45, 5.683], [7.294, 3.473, 7.613], [10.572, 3.359, 7.151], [2.925, 5.542, 1.187], [3.681, 10.607, 4.749], [1.801, 4.837, 5.68], [5.441, 5.045, 6.179], [5.161, 5.102, 3.291], [6.294, 2.521, 4.574], [9.101, 4.653, 5.272], [9.189, 7.981, 3.235], [3.44, 9.89, 7.506], [4.0, 2.399, 6.819], [8.715, 1.007, 5.679], [3.9, 2.134, 10.072], [6.246, 7.544, 4.472], [9.466, 7.194, 10.523], [3.453, 0.6, 1.688], [1.444, 8.615, 8.753], [1.06, 1.975, 5.24], [0.92, 6.612, 3.553], [3.565, 7.579, 5.767]]}}, "run_times": ["melt and quench on the learned potential PET-MAD-S 1.6, 3 runs (99 atoms): 2,186 to 2,380 s each on 16 vCPUs (AMD EPYC, Intel Xeon).", "r²SCAN response to a field in our DFT code, 4 runs (99 atoms): 30 to 34 s each on one H100."]}